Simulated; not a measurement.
{"formula": "CaCu3Si2", "space_group": "C2/m", "property": "plasma frequency and Fermi velocity", "method": {"name": "r²SCAN", "program": "The DFT code and BoltzTraP2 26.3.1", "known_error": "In our tests on 28 metals, its plasma frequencies missed the measured ones by 13% in the median and were mostly too high, most of all in the magnets Fe and FeSn, at 1.7 and 2.6 times the measured."}, "notes": ["BoltzTraP2 interpolated the bands from 2576 irreducible k-points. The sums over the Fermi surface are at 300 K, without spin–orbit coupling. The plasma frequency is Drude's, unscreened. All electrons are taken to have one mean free path λ, which isn't calculated. Correlations that make electrons heavier are left out."], "structure": {"cell": {"a": 14.869, "b": 3.895, "c": 7.121, "beta": 114.17}, "sites": [["Ca", "4i", 0.1538, 0, 0.0711], ["Cu", "4i", 0.0338, 0, 0.3647], ["Cu", "4i", 0.3173, 0, 0.5581], ["Cu", "4i", 0.4087, 0, 0.3361], ["Si", "4i", 0.1855, 0, 0.6625], ["Si", "4i", 0.4809, 0, 0.8236]], "relaxed_in": "r²SCAN", "starting_structure": "a calculated one from the Alexandria database"}, "values": {"plasma_frequency_eV": 4.73, "rms_fermi_velocity_1e5_m_per_s": 5.77, "resistivity_times_mean_free_path_1e-16_ohm_m2": 13.4, "lowest_plasma_frequency_eV": 3.66, "highest_plasma_frequency_eV": 6.0, "resistivity_times_mean_free_path_along_best_axis_1e-16_ohm_m2": 8.75, "resistivity_times_mean_free_path_along_worst_axis_1e-16_ohm_m2": 20.2}, "ground_state": {"method": "r²SCAN", "program": "dft", "energy_above_hull_meV_per_atom": 57, "magnetic_order": "none"}, "notes_on_the_results": {"notes": ["The plasma frequency is 6.00 eV along b, 4.22 at 11° from the normal to the bc plane and 3.66 at 11° from c, with a root mean square of 4.73. On their own k-mesh, these sums have 0.40 states per eV and atom at the Fermi level.", "The resistivity times λ is 8.75 × 10⁻¹⁶ Ω m² along b, 16.4 at 11° from a and 20.2 at 11° from the normal to the ab plane, with a harmonic mean of 13.4."]}, "run_times": {"this_property": ["r²SCAN single point with band energies, 9 runs (12 atoms, 240 k-points): from 14 s (bands at 121 k-points) to 31 s (bands at 859 k-points) on 16 vCPUs (AMD EPYC), summing to 3.5 min.", "BoltzTraP2, band interpolation and Boltzmann transport, 4 runs (12 atoms, 6 bands): from 4 s (121 irreducible k-points) to 33 s (2,576 irreducible k-points) on 4 vCPUs (Intel Xeon), summing to 53 s.", "Together these used 60 vCPU-minutes."]}}